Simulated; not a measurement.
{"series": "Loss of NiPr2 from P(NiPr2)Z2 as a radical, in the gas", "what_changes": "the ligand Z, which stays", "about": "These values are gathered from the members' own records, and the series may have further members that aren't given here. A pair of members is compared in the methods that have both. The methods disagree on it if two put it in opposite orders, each by more than any stated margin, and it's otherwise too close to tell if one is within that margin. Signs are counted likewise. A percentage is null where the mean size is within the margin. Agreement between methods doesn't show that they're right.", "quantities": [{"quantity": "the reaction's enthalpy at 298 K, in kJ/mol", "methods_and_checks": ["Single points, in Gaussian bases, on PBE0-D3(BJ) structures, with shared vibrational and spin–orbit terms. CCSD(T) is in a triple-zeta basis, with MP2's correction to quadruple zeta. A member may never have been made. The check that follows covers only the members that are marked as within it. On 36 measured main-group bond enthalpies (nearly all to H, halogens or alkyls, and none of them to Ga or In), ωB97M-V is off by a mean of 10 kJ/mol (3.1%), and passes the marks that were set beforehand."], "members": [{"member": "PH2(NiPr2) (Z = H)", "ωB97M-V": 272.9, "PBE0-D3(BJ)": 258.6, "r²SCAN-D4": 236.3, "ωB97M(2)": 274.3, "CCSD(T)": 264.9}, {"member": "PMe2(NiPr2) (Z = Me)", "ωB97M-V": 291.4, "PBE0-D3(BJ)": 272.2, "r²SCAN-D4": 251.6, "ωB97M(2)": 293.3, "CCSD(T)": 285.5}, {"member": "PCl2(NiPr2) (Z = Cl)", "ωB97M-V": 305.6, "PBE0-D3(BJ)": 287.3, "r²SCAN-D4": 269.4, "ωB97M(2)": 309.6, "CCSD(T)": 301.4}, {"member": "P(NiPr2)3 (Z = NiPr2, diisopropylamido)", "ωB97M-V": 254.1, "PBE0-D3(BJ)": 229.7, "r²SCAN-D4": 203.3, "ωB97M(2)": 248.3}], "agreement": {"margin": 4.0, "all methods": {"on_each_member's_sign": {"agree": 4, "disagree": 0}, "on_each_pair's_order": {"agree": 6, "disagree": 0}}, "PBE0-D3(BJ) against ωB97M-V": {"on_each_member's_sign": {"agree": 4, "disagree": 0}, "on_each_pair's_order": {"agree": 6, "disagree": 0}, "mean_difference": -19.0, "mean_absolute_difference_as_percent_of_the_mean_size": 6.8, "mean_absolute_difference_in_changes_between_members_as_percent_of_their_mean_size": 18.0}, "r²SCAN-D4 against ωB97M-V": {"on_each_member's_sign": {"agree": 4, "disagree": 0}, "on_each_pair's_order": {"agree": 6, "disagree": 0}, "mean_difference": -40.8, "mean_absolute_difference_as_percent_of_the_mean_size": 14.5, "mean_absolute_difference_in_changes_between_members_as_percent_of_their_mean_size": 27.2}, "ωB97M(2) against ωB97M-V": {"on_each_member's_sign": {"agree": 4, "disagree": 0}, "on_each_pair's_order": {"agree": 6, "disagree": 0}, "mean_difference": 0.375, "mean_absolute_difference_as_percent_of_the_mean_size": 1.2, "mean_absolute_difference_in_changes_between_members_as_percent_of_their_mean_size": 17.3}, "CCSD(T) against ωB97M-V": {"on_each_member's_sign": {"agree": 3, "disagree": 0}, "on_each_pair's_order": {"agree": 3, "disagree": 0}, "mean_difference": -6.03, "mean_absolute_difference_as_percent_of_the_mean_size": 2.1, "mean_absolute_difference_in_changes_between_members_as_percent_of_their_mean_size": 11.6}}}, {"quantity": "the length of the bond that breaks, in Å", "methods_and_checks": ["Relaxed in PBE0-D3(BJ), in the DFT code. On 33 measured gas-phase bond lengths, PBE0-D3(BJ) is off by a mean of 0.009 Å (0.5%), and passes the marks that were set beforehand."], "members": [{"member": "PH2(NiPr2) (Z = H)", "PBE0-D3(BJ)": 1.684}, {"member": "PMe2(NiPr2) (Z = Me)", "PBE0-D3(BJ)": 1.692}, {"member": "PCl2(NiPr2) (Z = Cl)", "PBE0-D3(BJ)": 1.647}, {"member": "P(NiPr2)3 (Z = NiPr2, diisopropylamido)", "PBE0-D3(BJ)": 1.71}]}]}